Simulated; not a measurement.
{"formula": "Tl2Cu3AcF12", "space_group": "R-3m", "property": "magnetic ground state among collinear orders", "method": {"name": "r²SCAN", "program": "dft", "known_error": "On oxides and halides that come out as metals without a U in our tests, it told rightly whether a magnet has a net moment or is an antiferromagnet in 25 of 44, and gave moments to 32 of 38 that have no magnetic order."}, "notes": ["The moments are spins alone, and a site's is that within a sphere whose radius is about 0.4 of its atom's shortest bond.", "A label such as F1 counts that element's sites, in the structure's order.", "The values with spin–orbit coupling rest on a further run, with no atom moved and the spins started along c. All the others leave it out.", "Without a U, r²SCAN can turn an insulating oxide or halide with moments into a metal.", "r²SCAN can give a metal moments that are too large, or that the real one lacks, and can choose the wrong order."], "caution": "Some of these results are doubtful; see the notes after them.", "structure": {"cell": {"a": 7.614, "c": 16.043}, "sites": [["Tl", "6c", 0, 0, 0.3897], ["Cu", "9d", 0.5, 0, 0.5], ["Ac", "3a", 0, 0, 0], ["F", "18h", 0.1189, 0.8811, 0.1404], ["F", "18h", 0.146, 0.854, 0.7173]], "relaxed_in": "r²SCAN", "starting_structure": "a calculated one from the Alexandria database"}, "values": {"magnetic_order": "ferromagnetic", "kind_of_order_is_decided_in_this_method": false, "net_moment_μB_per_formula_unit": 4.0, "magnetisation_T": 0.17, "site_moments_μB": {"Cu": 0.94, "F1": 0.1, "F2": 0.09}, "spin_polarisation_at_fermi_level_percent": -100, "whole_band_gap_of_the_insulating_spin_eV": 5.28, "with_spin_orbit": {"sizes_of_spin_moments_μB": {"Cu": 0.94}, "net_spin_moment_μB_per_formula_unit": 3.99}, "without_it_on_the_same_k_points": {"sizes_of_spin_moments_μB": {"Cu": 0.94}, "net_spin_moment_μB_per_formula_unit": 4.0}, "list_of_orders": [{"order": "parallel spins", "energy_meV_per_magnetic_atom": 0}, {"order": "spins opposed in none of the Cu–Cu pairs at 3.81 Å and all at 5.78 Å", "energy_meV_per_magnetic_atom": 0.2}, {"order": "spins opposed in 1/3 of the Cu–Cu pairs at 3.81 Å and 1/3 at 5.78 Å", "energy_meV_per_magnetic_atom": 14.0}, {"order": "spins opposed in 1/3 of the Cu–Cu pairs at 3.81 Å and 1/6 at 5.78 Å", "energy_meV_per_magnetic_atom": 14.0}]}, "ground_state": {"method": "r²SCAN", "program": "dft", "energy_above_hull_meV_per_atom": 32}, "notes_on_the_results": {"notes": ["By their coarse meshes of k-points, the list's energies can be several meV off.", "The polarisation is averaged over about 0.1 eV, and is negative since it favours the minority spin.", "The magnetic order is undecided, since the lowest states are too close to rank with confidence. One of them has opposed spins and no net moment, and the values are for another. The pairs that F bridges at over 140° are Cu–F–Cu at 3.81 Å (143°).", "This is the lowest state found from nine collinear starts. The list's distances and energies, per Cu, are from rougher runs with fewer k-points, on the structure relaxed from parallel spins. With the full k-points, and relaxed only where that promised a gain, the best other state lies 0.2 meV per Cu higher. The list leaves out further states, from +49 up.", "It is a half-metal, with its gap in the majority spin."]}}